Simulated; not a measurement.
{"material": "Fm-3m HoTe(100) on Pm-3m Cu₃Au(100)", "family": "joints between two conductors", "design": {"substrate": "Cu3Au", "film": "HoTe", "fit": 1}, "method": "One abrupt interface between two stoichiometric slabs in vacuum, at 0 K, with the film strained to the substrate. Indices are on the axes of each space group's standard setting. Each crystal was relaxed beforehand in r²SCAN+rVV10 in VASP. The learned potential PET-MAD ranked its faces and endings, and with D3 chose the arrangement, and but for magnetic metals and some other magnets set the film's thinning and inner displacements and each slab's far face, which DFT holds as they are. r²SCAN+rVV10 in our DFT code (PAW, 480 eV, dipole correction) relaxed up to 6 Å on each side of the interface, and the same atoms of each slab alone, for up to three pairs of endings. The values are those of the pair with the highest work of separation less the cost of its two cuts, which is the potential's less what the bare slabs gain in DFT.", "check_against_measurements": {"summary": "The works were compared with published values for 30 pairs. The 6 pairs of solid elements, whose values rest on estimated surface energies, were 0.27 J/m² off (root mean square), but the 24 of a metal on a carbide, nitride or boride, mostly measured as liquid drops and then raised by 28% (the median by which the solid metals' calculated surface energies exceed their liquids' measured surface tensions), were 1.3 J/m² too high on average, and their differences hardly beat predicting none (1.15 against 1.26 J/m²). The work functions of 41 faces, nearly all of elements, were 0.31 eV off, and 0.11 eV too low on average. Works between other compounds, and the distance, are unchecked. About a fifth of the library was added after this comparison: most of its magnets, ordered alloys and semimetals, every crystal of over 24 atoms, and those with Pr, Nd or a noble gas.", "properties": {"work of separation": {"bar": "missed, with an error in a change of 1.18 J/m², against a bar of 0.45 and 1.44 for predicting no change", "least_change_taken_as_resolved": "1.45 J/m²"}, "contact potential": {"bar": "missed, with an error in a change of 0.41 eV, against a bar of 0.30 and 0.82 for predicting no change", "least_change_taken_as_resolved": "0.45 eV"}}}, "known_limit": "Where our DFT code holds a lanthanide's 4f shell in the core, it uses pslibrary's PAW files with an added f projector. That projector was set by agreement with VASP, so a repeat in VASP isn't wholly independent.", "warnings": ["The 4f electrons of Ho are held in the core, as for a trivalent atom, by pslibrary's PAW files with an added f projector that was set by agreement with VASP.", "Nothing tests how far the two crystals would react in time, or whether this interface could be grown. Other faces, endings or oxygen contents can give very different values."], "caution": "Some of these results are doubtful; see the notes after them.", "substrate": {"formula": "Cu3Au", "space_group": "Pm-3m", "lattice_lengths_A": [3.726, 3.726, 3.726], "face": "(100)", "cells_in_the_ending": 1, "outer_planes_before_relaxing": "CuAu, Cu₂ at 1.9 Å", "on_the_relaxed_bare_face": "each element's outermost atom lies at a depth of 0.0 Å for Au and 0.1 Å for Cu", "bare_work_function_eV": 4.91}, "film": {"formula": "HoTe", "space_group": "Fm-3m", "lattice_lengths_A": [6.089, 6.089, 6.089], "face": "(100)", "cells_in_the_ending": 1, "outer_planes_before_relaxing": "HoTe, HoTe at 3.0 Å", "on_the_relaxed_bare_face": "each element's outermost atom lies at a depth of 0.0 Å for Te and 0.8 Å for Ho", "note": "The lattice lengths are the unstrained crystal's, and the bare levels the strained film's.", "bare_work_function_eV": 3.51}, "fit": "4 cells of HoTe(100) on 5 of Cu₃Au(100), with [01-1] along [012], in 69.4 Å² and 112 atoms; the film is strained by −3.2% and −3.2% in the plane and +0.5% along its normal", "values": {"work_of_separation_J_per_m2": 1.58, "shortest_distance_across_A": 2.64, "contact_potential_eV": -1.4}, "standard_errors": {"work_of_separation_J_per_m2": 0.07, "contact_potential_eV": 0.17, "shortest_distance_across_A": 0.01}, "definitions": {"work_of_separation_J_per_m2": "The energy to part the interface into two relaxed slabs, with the film still strained.", "shortest_distance_across_A": "The shortest distance between an atom of the substrate and one of the film.", "contact_potential_eV": "The film's work function less the substrate's, on the bare faces that join.", "standard_errors": "Rough allowances for tied endings, a field in a slab, charge in r²SCAN's bands or a semimetal's gap on the k-mesh. They aren't statistical, and leave out the method's own error."}, "search": ["the learned potential PET-MAD, with D3's dispersion, relaxed 32 placings of 2 pairs of endings, and has a work of separation of 1.48 J/m² for this one", "Cu₃Au ends, before relaxing and in one cell of its face, in CuAu, Cu₂ at 1.9 Å", "HoTe ends, before relaxing and in one cell of its face, in HoTe, HoTe at 3.0 Å", "the potential has no spin, and was given Y in place of Ho"], "other_endings": ["in the same DFT with Cu₃Au ending in Cu₂, CuAu at 1.9 Å, which ranks 0.14 J/m² behind: contact potential −1.06 eV and work of separation 1.45 J/m², with a bare work function of 4.57 eV for Cu₃Au and Te–Cu nearest across (its joined cell's furthest atom, of Te, moved 0.48 Å; less sure, for a slab that may have changed form)", "another pair of endings ties with the first, in this ranking or in the potential's alone, so its values could have come first"], "bonding": "shortest distance across 2.64 Å (Ho–Cu, the film's atom first); contacts within 1.17 times their covalent radii and 0.7 Å of both atoms' shortest: Ho–Cu 7.2 per nm² at 2.64–3.03 Å, Ho–Au 13.0 per nm² at 2.74–3.31 Å", "structure": {"cell_A": [[3.726, 7.452, 0.0], [-7.452, 3.726, 0.0], [0.0, 0.0, 40.32]], "symbols": "Cu Cu Cu Au Cu Cu Cu Au Cu Cu Cu Au Cu Cu Cu Au Cu Cu Cu Au Cu Cu Cu Au Cu Cu Cu Au Cu Cu Cu Au Cu Cu Cu Au Cu Cu Cu Au Cu Cu Cu Au Cu Cu Cu Au Cu Cu Cu Au Cu Cu Cu Au Cu Cu Cu Au Cu Cu Cu Au Cu Cu Cu Au Cu Cu Cu Au Cu Cu Cu Au Cu Cu Cu Au Ho Te Ho Te Ho Te Ho Te Ho Te Ho Te Ho Te Ho Te Ho Te Ho Te Ho Te Ho Te Ho Te Ho Te Ho Te Ho Te", "substrate_atoms": 80, "positions_from_the_learned_potential_A": [[-3.73, 5.59, 6.88], [-1.87, 3.72, 6.88], [-1.86, 5.59, 8.68], [-3.73, 3.73, 8.69], [-3.73, 5.59, 10.55], [-1.86, 3.72, 10.55], [-1.86, 5.59, 12.4], [-3.73, 3.73, 12.4], [-3.73, 5.59, 14.26], [-1.86, 3.73, 14.26], [-1.88, 5.58, 16.09], [-3.72, 3.73, 16.13], [-3.68, 5.59, 17.99], [-1.86, 3.69, 18.0], [-1.89, 5.58, 19.78], [-3.72, 3.73, 19.92], [-3.73, 9.31, 6.88], [-1.87, 7.45, 6.88], [-1.86, 9.31, 8.68], [-3.73, 7.45, 8.69], [-3.73, 9.31, 10.55], [-1.86, 7.45, 10.55], [-1.86, 9.31, 12.4], [-3.73, 7.45, 12.4], [-3.73, 9.31, 14.26], [-1.86, 7.45, 14.26], [-1.84, 9.32, 16.09], [-3.72, 7.45, 16.1], [-3.56, 9.32, 17.91], [-1.86, 7.45, 17.99], [-1.83, 9.33, 19.77], [-3.75, 7.52, 19.91], [-0.0, 1.86, 6.88], [-5.59, 3.72, 6.88], [-5.59, 5.59, 8.68], [3.73, 7.45, 8.69], [-0.01, 1.86, 10.55], [-5.59, 3.72, 10.55], [-5.59, 5.59, 12.4], [0.0, 0.0, 12.4], [-0.0, 1.86, 14.26], [-5.59, 3.73, 14.26], [-5.58, 5.57, 16.08], [0.0, 0.01, 16.1], [-0.0, 1.87, 17.99], [-5.58, 3.76, 17.99], [-5.57, 5.56, 19.75], [3.66, 7.42, 19.9], [-0.0, 5.59, 6.88], [1.86, 3.72, 6.88], [1.86, 5.59, 8.68], [-0.0, 3.73, 8.69], [-0.01, 5.59, 10.55], [1.86, 3.72, 10.55], [1.86, 5.59, 12.4], [-0.0, 3.73, 12.4], [-0.0, 5.59, 14.26], [1.86, 3.73, 14.26], [1.87, 5.59, 16.21], [-0.0, 3.72, 16.1], [-0.16, 5.58, 17.92], [-5.57, 7.3, 17.91], [1.86, 5.59, 19.19], [0.07, 3.76, 19.9], [-0.0, 9.31, 6.88], [1.86, 7.45, 6.88], [-1.86, 1.86, 8.68], [-0.0, 7.45, 8.69], [-0.01, 9.31, 10.55], [1.86, 7.45, 10.55], [-1.86, 1.86, 12.4], [-0.0, 7.45, 12.4], [-3.73, 1.86, 14.26], [1.86, 7.45, 14.26], [-1.87, 1.89, 16.09], [-0.01, 7.45, 16.1], [-0.03, 9.32, 17.99], [1.85, 7.61, 17.91], [-1.87, 1.9, 19.78], [0.04, 7.39, 19.9], [-2.76, 10.25, 32.55], [1.9, 5.6, 33.44], [1.9, 5.59, 30.32], [-2.76, 10.25, 29.47], [-2.77, 10.25, 26.34], [1.9, 5.59, 26.79], [1.89, 5.6, 21.84], [-2.86, 10.2, 23.31], [-4.62, 6.52, 32.55], [0.04, 1.87, 33.44], [0.04, 1.87, 30.32], [-4.62, 6.53, 29.47], [-4.63, 6.53, 26.34], [0.04, 1.87, 26.74], [0.03, 1.86, 22.14], [-4.69, 6.62, 23.31], [0.97, 8.39, 32.55], [-1.83, 7.46, 33.44], [-1.83, 7.45, 30.32], [0.97, 8.39, 29.47], [0.97, 8.38, 26.34], [-1.83, 7.46, 26.73], [-1.84, 7.46, 22.15], [1.01, 8.29, 23.3], [-0.9, 4.66, 32.55], [-3.69, 3.73, 33.44], [-3.69, 3.73, 30.32], [-0.9, 4.66, 29.47], [-0.88, 4.67, 26.34], [-3.69, 3.73, 26.11], [-3.69, 3.74, 22.71], [-0.8, 4.71, 23.3]], "relaxed_positions_A": [[-3.73, 5.59, 6.88], [-1.87, 3.72, 6.88], [-1.86, 5.59, 8.68], [-3.73, 3.73, 8.69], [-3.73, 5.59, 10.55], [-1.86, 3.72, 10.55], [-1.86, 5.59, 12.4], [-3.73, 3.73, 12.4], [-3.73, 5.59, 14.26], [-1.86, 3.73, 14.26], [-1.87, 5.58, 16.13], [-3.72, 3.73, 16.15], [-3.7, 5.61, 18.02], [-1.84, 3.7, 18.02], [-1.89, 5.57, 19.83], [-3.72, 3.73, 19.9], [-3.73, 9.31, 6.88], [-1.87, 7.45, 6.88], [-1.86, 9.31, 8.68], [-3.73, 7.45, 8.69], [-3.73, 9.31, 10.55], [-1.86, 7.45, 10.55], [-1.86, 9.31, 12.4], [-3.73, 7.45, 12.4], [-3.73, 9.31, 14.26], [-1.86, 7.45, 14.26], [-1.85, 9.32, 16.13], [-3.72, 7.45, 16.12], [-3.61, 9.32, 17.97], [-1.86, 7.45, 18.03], [-1.83, 9.33, 19.83], [-3.74, 7.52, 19.97], [-0.0, 1.86, 6.88], [-5.59, 3.72, 6.88], [-5.59, 5.59, 8.68], [3.73, 7.45, 8.69], [-0.01, 1.86, 10.55], [-5.59, 3.72, 10.55], [-5.59, 5.59, 12.4], [0.0, 0.0, 12.4], [0.0, 1.86, 14.26], [-5.59, 3.73, 14.26], [-5.58, 5.58, 16.13], [-0.0, 0.01, 16.12], [0.0, 1.86, 18.03], [-5.61, 3.75, 18.02], [-5.57, 5.56, 19.83], [3.66, 7.44, 19.96], [-0.0, 5.59, 6.88], [1.86, 3.72, 6.88], [1.86, 5.59, 8.68], [-0.0, 3.73, 8.69], [-0.01, 5.59, 10.55], [1.86, 3.72, 10.55], [1.86, 5.59, 12.4], [0.0, 3.73, 12.4], [0.0, 5.59, 14.26], [1.86, 3.73, 14.26], [1.86, 5.59, 16.24], [0.0, 3.72, 16.12], [-0.11, 5.58, 17.97], [-5.58, 7.34, 17.97], [1.87, 5.59, 19.39], [0.07, 3.74, 19.96], [-0.0, 9.31, 6.88], [1.86, 7.45, 6.88], [-1.86, 1.86, 8.68], [-0.0, 7.45, 8.69], [-0.01, 9.31, 10.55], [1.86, 7.45, 10.55], [-1.86, 1.86, 12.4], [0.0, 7.45, 12.4], [-3.73, 1.86, 14.26], [1.86, 7.45, 14.26], [-1.87, 1.88, 16.13], [-0.0, 7.45, 16.12], [-0.02, 9.3, 18.02], [1.86, 7.56, 17.97], [-1.88, 1.89, 19.84], [0.02, 7.38, 19.96], [-2.77, 10.25, 32.53], [1.89, 5.6, 33.43], [1.89, 5.59, 30.31], [-2.77, 10.25, 29.45], [-2.78, 10.25, 26.39], [1.89, 5.59, 26.06], [1.89, 5.6, 22.03], [-2.82, 10.2, 23.3], [-4.63, 6.52, 32.53], [0.03, 1.87, 33.43], [0.03, 1.87, 30.31], [-4.63, 6.53, 29.45], [-4.64, 6.53, 26.39], [0.03, 1.87, 26.83], [0.02, 1.86, 22.2], [-4.69, 6.57, 23.31], [0.96, 8.39, 32.53], [-1.83, 7.46, 33.43], [-1.84, 7.45, 30.31], [0.96, 8.39, 29.45], [0.96, 8.38, 26.39], [-1.84, 7.46, 26.83], [-1.84, 7.45, 22.2], [1.0, 8.34, 23.31], [-0.9, 4.66, 32.53], [-3.7, 3.73, 33.43], [-3.7, 3.73, 30.31], [-0.9, 4.66, 29.45], [-0.9, 4.67, 26.39], [-3.7, 3.73, 25.91], [-3.7, 3.73, 22.64], [-0.86, 4.71, 23.31]], "largest_force_eV_per_A": 0.067}, "notes_on_the_results": {"warnings": ["The joined cell has rearranged, moving an atom of Ho in HoTe by 1.3 Å, and another search could end elsewhere.", "In the joined cell, through much of the slab of HoTe, some distances between neighbours have changed by about 0.6 Å beyond any strain, so it may no longer have the structure that is named."]}, "run_times": ["structure search with the learned potential PET-MAD and D3 (112 atoms): 264 s on 16 vCPUs (AMD EPYC).", "r²SCAN+rVV10 relaxation of a slab in our DFT code, 5 runs (32 to 112 atoms): 47 to 357 s each on 16 vCPUs (AMD EPYC).", "r²SCAN+rVV10 single point of a slab in our DFT code, 5 runs (32 to 112 atoms): 25 to 442 s each on 16 vCPUs (AMD EPYC, Intel Xeon)."]}